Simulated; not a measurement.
{"material": "amorphous Al₅₉Y₂₈Hf₁₃ oxide", "family": "amorphous high-κ oxides", "design": {"base": "Al", "second": "Hf", "second_percent": 13, "third": "Y", "third_percent": 28, "fourth": null, "fourth_percent": 0, "nitrogen": 0}, "nominal_atomic_percent": {"Al": 23.0, "Hf": 5.07, "O": 61.01, "Y": 10.92}, "method": "One cell of this glass, which learned potentials quenched from the melt and DFT then relaxed. One cell's values scatter about the glass's. Springs kept the hot anions from pairing. So fast a quench leaves more disorder than a real glass has, and the composition may really crystallise or unmix. VASP then calculated the cells in r²SCAN+rVV10 at one k-point, without spin. A cell counts as relaxed if no force is over 0.15 eV/Å. A learned potential proposes how the ions follow a strain or a field, and directions in which it slides are pinned. That can leave one cell's modulus a fifth too high. The moduli are Voigt's averages, an upper bound. Neighbours are counted within 1.32 times the cation's usual distance to its three nearest anions, and their means are over the cations. The mean bond length averages each kind of bond's median. The formation energy is from the elements' crystals and molecules, whose runs had their own cutoff and k-meshes, with no correction. The electrons' responses are plain r²SCAN's. The spectrum is of independent electrons on a finer mesh, with the empty bands raised by HSE06's shift. Tauc's line is fitted where α is 30,000 to 200,000 per cm, and no gap is given where it ends well below the cells' lowest transitions. The index is at 633 nm, from ε∞ in a finite field, with that spectrum's dispersion.", "check_against_measurements": {"summary": "Against measurements on dense films and bulk glasses of oxides and oxynitrides, this method's mean error, and its root-mean-square error in a change, were: density 1% low and 5% (45 cases); Young's modulus 18% low and 21% (29 cases); index 1% high and 3% (34 cases); dielectric constant κ 3% low and 37% (76 cases); Tauc gap 13% low and 23% (31 cases, and 1 with no value). Over amorphous materials of all sorts, they were 1% high and 2% for 50 bond lengths, and 1% high and 13% for 53 coordination numbers. No formation energy or thermal conductivity was compared.", "properties": {"density": {"bar": "met", "least_change_taken_as_resolved": "12%"}, "Young's modulus": {"bar": "missed, with an error in a change of 21% (23% among films), against a bar of 11% and 64% for predicting no change", "least_change_taken_as_resolved": "26%"}, "refractive index": {"bar": "missed, with an error in a change of 4.1% among films, against a bar of 3.5% and 19% for predicting no change", "least_change_taken_as_resolved": "7%"}, "dielectric constant κ": {"bar": "missed, with an error in a change of 37% (45% among films), against a bar of 15% and 90% for predicting no change", "least_change_taken_as_resolved": "57%"}, "Tauc gap": {"bar": "missed, with an error in a change of 23%, against a bar of 9% and 39% for predicting no change", "least_change_taken_as_resolved": "26%"}, "mean bond length": {"bar": "missed, with an error in a change of 2.7% among films, against a bar of 2% and 22% for predicting no change", "least_change_taken_as_resolved": "4%"}, "mean coordination number": {"bar": "missed, with an error in a change of 13% (15% among films), against a bar of 10% and 69% for predicting no change", "least_change_taken_as_resolved": "17%"}}}, "atoms_in_the_cell": {"Al": 23, "Hf": 5, "O": 61, "Y": 11}, "density_g_per_cm3": 4.745, "youngs_modulus_gpa": 132.637, "mean_coordination": 5.256, "mean_bond_length_angstrom": 2.028, "formation_energy_ev_per_atom": -3.491, "bulk_modulus_gpa": 116.224, "shear_modulus_gpa": 50.633, "failures": [], "structure_from_the_learned_potential": {"cubic_cell_side_angstrom": 10.677, "positions_angstrom": {"Al": [[1.885, 6.118, 4.876], [7.479, 2.471, 5.644], [7.433, 7.306, 6.03], [6.581, 0.547, 7.633], [0.171, 8.05, 1.862], [4.492, 0.757, 9.416], [4.821, 2.354, 2.152], [0.863, 9.477, 8.211], [5.562, 5.422, 2.17], [5.738, 5.096, 5.326], [10.341, 6.986, 6.92], [6.961, 0.255, 0.464], [6.059, 6.274, 8.383], [8.655, 5.329, 5.03], [1.337, 1.032, 9.879], [6.404, 2.91, 9.234], [10.216, 5.067, 2.607], [2.296, 5.959, 1.629], [0.896, 6.922, 9.938], [3.332, 1.202, 4.196], [3.093, 10.263, 1.31], [3.141, 3.598, 6.422], [3.138, 0.519, 7.164]], "Hf": [[6.458, 0.376, 3.776], [8.071, 2.662, 1.804], [1.67, 2.516, 1.788], [10.007, 0.087, 2.535], [0.891, 4.122, 8.788]], "O": [[9.6, 4.202, 8.986], [1.051, 2.715, 10.313], [4.089, 5.947, 1.217], [3.646, 8.706, 1.885], [7.345, 8.94, 6.263], [3.484, 1.004, 2.261], [6.791, 0.76, 5.77], [6.355, 0.689, 9.552], [8.251, 10.671, 8.073], [7.311, 4.224, 5.333], [6.026, 9.138, 3.369], [0.817, 9.348, 2.841], [4.98, 1.855, 3.943], [4.532, 6.798, 9.105], [8.921, 4.469, 1.592], [9.97, 4.495, 4.283], [7.726, 2.93, 10.397], [3.354, 10.128, 4.577], [6.163, 1.152, 1.749], [6.018, 6.382, 6.61], [7.311, 7.21, 9.112], [0.715, 6.109, 8.022], [6.06, 3.735, 1.968], [9.893, 6.796, 2.595], [4.741, 2.518, 9.66], [7.0, 2.384, 7.647], [7.773, 6.727, 4.382], [6.974, 9.186, 0.477], [2.915, 4.364, 8.041], [8.578, 0.788, 1.023], [1.89, 4.502, 5.538], [0.608, 2.654, 7.501], [1.138, 4.579, 2.016], [9.568, 9.086, 1.219], [6.197, 4.716, 9.196], [10.155, 8.69, 7.404], [0.03, 0.285, 4.705], [1.926, 9.966, 6.94], [2.362, 6.601, 3.29], [1.947, 2.241, 3.735], [2.74, 0.94, 8.861], [8.414, 10.1, 3.601], [1.409, 7.347, 0.912], [3.072, 7.257, 5.694], [9.825, 7.016, 10.068], [1.748, 8.223, 9.045], [7.737, 2.082, 3.758], [1.926, 5.435, 10.193], [0.068, 0.091, 9.114], [9.106, 2.02, 6.189], [6.647, 6.563, 1.345], [8.812, 6.232, 6.593], [2.948, 1.838, 6.025], [4.175, 10.16, 10.578], [1.524, 0.443, 0.855], [4.727, 3.981, 6.042], [5.227, 5.89, 3.835], [0.5, 7.123, 5.391], [10.279, 2.119, 2.374], [3.49, 3.322, 1.341], [4.812, 0.213, 7.671]], "Y": [[8.908, 10.332, 5.946], [0.371, 2.609, 5.227], [5.042, 8.044, 0.29], [8.672, 8.856, 9.615], [8.274, 5.347, 10.292], [4.211, 8.015, 3.845], [2.873, 6.717, 7.743], [3.968, 4.479, 10.112], [1.396, 9.228, 4.933], [9.248, 2.023, 8.44], [7.852, 8.044, 2.53]]}}, "structure_relaxed_by_dft": {"cubic_cell_side_angstrom": 10.666, "positions_angstrom": {"Al": [[1.877, 6.116, 4.876], [7.463, 2.468, 5.638], [7.423, 7.295, 6.031], [6.57, 0.545, 7.619], [0.179, 8.042, 1.85], [4.477, 0.755, 9.401], [4.821, 2.358, 2.149], [0.855, 9.468, 8.202], [5.562, 5.414, 2.17], [5.73, 5.084, 5.322], [10.326, 6.976, 6.932], [6.948, 0.258, 0.454], [6.051, 6.258, 8.375], [8.644, 5.322, 5.017], [1.336, 1.029, 9.871], [6.388, 2.889, 9.227], [10.207, 5.062, 2.6], [2.296, 5.959, 1.63], [0.896, 6.904, 9.921], [3.338, 1.215, 4.195], [3.093, 10.252, 1.317], [3.13, 3.595, 6.425], [3.126, 0.508, 7.139]], "Hf": [[6.448, 0.378, 3.771], [8.069, 2.661, 1.797], [1.673, 2.519, 1.781], [9.996, 0.091, 2.531], [0.89, 4.115, 8.787]], "O": [[9.587, 4.193, 8.978], [1.06, 2.709, 10.308], [4.087, 5.946, 1.231], [3.645, 8.699, 1.897], [7.33, 8.932, 6.252], [3.492, 1.009, 2.256], [6.782, 0.755, 5.76], [6.341, 0.717, 9.536], [8.234, 10.656, 8.071], [7.302, 4.216, 5.319], [6.022, 9.127, 3.346], [0.824, 9.341, 2.826], [4.981, 1.878, 3.939], [4.53, 6.775, 9.11], [8.912, 4.469, 1.588], [9.961, 4.492, 4.273], [7.715, 2.921, 10.388], [3.377, 10.133, 4.591], [6.161, 1.155, 1.744], [6.006, 6.369, 6.602], [7.308, 7.2, 9.085], [0.716, 6.101, 8.033], [6.066, 3.732, 1.962], [9.895, 6.792, 2.598], [4.716, 2.517, 9.651], [6.986, 2.383, 7.63], [7.76, 6.723, 4.378], [6.97, 9.18, 0.463], [2.907, 4.364, 8.038], [8.567, 0.78, 1.017], [1.885, 4.502, 5.536], [0.612, 2.644, 7.496], [1.142, 4.575, 2.015], [9.565, 9.082, 1.216], [6.193, 4.698, 9.179], [10.124, 8.671, 7.43], [0.027, 0.274, 4.69], [1.899, 9.956, 6.918], [2.34, 6.614, 3.291], [1.932, 2.216, 3.728], [2.732, 0.923, 8.843], [8.4, 10.09, 3.594], [1.418, 7.345, 0.9], [3.075, 7.255, 5.683], [9.816, 6.999, 10.075], [1.744, 8.216, 9.033], [7.733, 2.069, 3.753], [1.92, 5.418, 10.199], [0.066, 0.097, 9.104], [9.092, 2.008, 6.181], [6.645, 6.553, 1.341], [8.803, 6.216, 6.585], [2.939, 1.842, 6.017], [4.174, 10.153, 10.571], [1.527, 0.44, 0.858], [4.718, 3.975, 6.045], [5.22, 5.875, 3.833], [0.503, 7.13, 5.409], [10.271, 2.124, 2.359], [3.495, 3.333, 1.352], [4.801, 0.21, 7.65]], "Y": [[8.903, 10.319, 5.944], [0.36, 2.598, 5.215], [5.04, 8.034, 0.304], [8.671, 8.847, 9.598], [8.257, 5.345, 10.28], [4.224, 8.002, 3.85], [2.88, 6.725, 7.731], [3.97, 4.485, 10.101], [1.415, 9.21, 4.901], [9.236, 2.024, 8.435], [7.849, 8.041, 2.522]]}}, "run_times": ["melt and quench on the learned potential PET-MAD-S 1.6 (with VASP's single points, to correct its pressure), 6 runs (100 atoms): 3,702 to 6,411 s each on 4 vCPUs (AMD EPYC, Intel Xeon).", "r²SCAN+rVV10 relaxation in VASP, 6 runs (100 atoms): 254 to 490 s each on 16 vCPUs (AMD EPYC, Intel Xeon).", "r²SCAN response to a field in VASP, 4 runs (100 atoms): 746 to 1,365 s each on 16 vCPUs (AMD EPYC, Intel Xeon).", "r²SCAN+rVV10 force constants in VASP, 4 runs (100 atoms): 545 to 1,267 s each on 16 vCPUs (AMD EPYC).", "r²SCAN+rVV10 elastic constants in VASP, 6 runs (100 atoms): 664 to 1,233 s each on 16 vCPUs (AMD EPYC, Intel Xeon).", "HSE06 levels in VASP, 4 runs (100 atoms): 132 to 318 s each on 16 vCPUs (AMD EPYC, Intel Xeon).", "r²SCAN optical spectrum in VASP, 4 runs (100 atoms): 378 to 874 s each on 16 vCPUs (AMD EPYC, Intel Xeon)."]}